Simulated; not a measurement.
{"formula": "NiVBr6", "space_group": "P-31m", "property": "relaxed structure and formation energy", "method": {"name": "r²SCAN+U+rVV10 (U = 2.4 eV on Ni and 1 eV on V)", "program": "dft", "known_error": "On oxides and halides with a U in our tests, it missed measured formation enthalpies by 0.03 eV per atom and volumes by 2% on average. Its competing phases and elements may have used any of our builds. Put on one zero, their energies agreed within 0.13 meV per atom in nine of ten, but about one magnetic run in fifty ended in another state."}, "notes": ["A learned potential took the relaxation's first steps, and DFT finished it. No distortion of lower symmetry was looked for, except any that an order of spins or orbitals brings, so the crystal may be unstable against one.", "The hull is built from a list of measured and predicted phases of these elements, in the same method. Most of those were relaxed by a learned potential and then loosely by DFT, which in a few left the potential's cell as it was.", "The energies of the metals with a U, and of O₂, F₂ and Cl₂, each have a shift that is fitted to measured formation enthalpies.", "The formation energy is relative to Ni's fitted energy, V's fitted energy and solid Br₂.", "Our list of phases has no other structure of this formula, so none was compared.", "In our tests on five chlorides and bromides, the gap in r²SCAN with a U was up to 1.5 eV too narrow.", "r²SCAN+U+rVV10 can choose the wrong magnetic order, or give one to a crystal that really has none."], "caution": "Some of these results are doubtful; see the notes after them.", "structure": {"cell": {"a": 6.408, "c": 6.108}, "sites": [["Ni", "1a", 0, 0, 0], ["V", "1b", 0, 0, 0.5], ["Br", "6k", 0.3104, 0, 0.2571]], "relaxed_in": "r²SCAN+U+rVV10 (U = 2.4 eV on Ni and 1 eV on V)", "before_relaxation": {"source": "a calculated one from the Open Quantum Materials Database", "space_group": "P-31m", "cell": {"a": 6.85, "c": 5.976}, "sites": [["Ni", "1a", 0, 0, 0], ["V", "1b", 0, 0, 0.5], ["Br", "6k", 0.2925, 0, 0.2542]]}}, "values": {"formation_energy_eV_per_atom": -0.702, "energy_above_hull_meV_per_atom": 72, "band_gap_eV": 0.56, "gap_is_direct": false, "least_direct_gap_eV": 0.81, "density_g_per_cm3": 4.5, "volume_Å3_per_atom": 27.15, "magnetic_order": "ferromagnetic", "kind_of_order_is_decided_in_this_method": true, "net_moment_μB_per_formula_unit": 3.0, "dimensions_of_bonding": 1, "is_polar": false, "nearest_neighbours_Å": {"V–Br": 2.48, "Ni–Br": 2.53}, "neighbours": {"Ni": "6 Br at 2.53 Å and 2 V at 3.05 Å [NiBr₆ octahedron, angles 86 to 94°]", "V": "6 Br at 2.48 Å and 2 Ni at 3.05 Å [VBr₆ octahedron]", "Br": "1 V at 2.48 Å and 1 Ni at 2.53 Å (V–Br–Ni 75°)"}, "lowest_mixture_of_other_formulas": [{"formula": "VBr3", "space_group": "P-1", "share_of_atoms": 0.5, "formation_energy_eV_per_atom": -1.048, "structure_is_by_analogy": true}, {"formula": "NiBr2", "space_group": "R-3m", "share_of_atoms": 0.375, "formation_energy_eV_per_atom": -0.666, "structure_is_from": "the Materials Project"}, {"formula": "Br2", "share_of_atoms": 0.125}], "energy_above_that_mixture_meV_per_atom": 72}, "notes_on_the_results": {"notes": ["Through its 6 Br, Ni shares faces with 2 V. Through its 6 Br, V shares faces with 2 Ni.", "The strongest bonds, judged by their lengths, form chains, and the shortest contact between those is Br–Br at 3.83 Å.", "Occupations of the d shells' natural orbitals, out of 1 for each spin, with U = 2.4 eV on Ni and 1 eV on V: Ni, majority 1.00 × 3, 0.99 × 2 and minority 1.00 × 2, 0.99, 0.22 × 2; V, majority 0.99, 0.44 × 2, 0.27 × 2 and minority 0.34 × 2, 0.14 × 2, 0.10.", "The electrons with a U may settle in several states, and this is the lowest that a search found in this cell.", "The band gap is indirect, from K to L. Both edges of the gap belong to the majority spin. The least direct gap within one spin lies at M."]}, "run_times": {"relaxation_and_ground_state": ["The learned potential PET-OMat, first guess at the structure, which DFT may not use (8 atoms): 12 s on 4 vCPUs (AMD EPYC).", "r²SCAN+U+rVV10 single point, 10 runs: from 5 s (8 atoms, 96 k-points, light settings) to 47 s (8 atoms, 6×6×6 k-mesh, spin-polarised) on 4 vCPUs (Intel Xeon), summing to 2.8 min.", "r²SCAN+U+rVV10 single point, 6 runs (spin-polarised, light settings): from 8 s (16 atoms, 48 k-points) to 38 s (32 atoms, 24 k-points) on 16 vCPUs, summing to 1.9 min.", "r²SCAN+U+rVV10 search for the lowest filling of the orbitals, 2 runs (8 atoms, 12 k-points, spin-polarised, light settings): 14 s to 2.1 min each on 4 vCPUs (Intel Xeon).", "r²SCAN+U+rVV10 relaxation, 4 runs (spin-polarised): from 11 s (8 atoms, 96 k-points, 2 steps) to 40 s (16 atoms, 108 k-points, 4 steps) on 16 vCPUs (Intel Xeon), summing to 78 s.", "r²SCAN+U+rVV10 single point with band energies, 4 runs (8 atoms, 6×6×6 k-mesh, spin-polarised): from 9 s (bands at 21 k-points) to 14 s (bands at 74 k-points) on 16 vCPUs (Intel Xeon), summing to 47 s.", "Together these used 85 vCPU-minutes."]}}